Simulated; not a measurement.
{"formula": "ZnHfN2", "space_group": "I-42d", "property": "infrared spectrum", "method": {"name": "r²SCAN, from the harmonic vibrations at Γ and the Born charges", "program": "dft", "known_error": "In our tests of r²SCAN on 200 measured infrared and Raman lines of 41 crystals, half of the frequencies were within 1.6% and nine in ten within 7%, soft ones worst, but no intensity was compared with a measurement."}, "notes": ["By symmetry, the optical modes are A1 + 3B1, seen in Raman spectra alone; 3B2 + 6E, seen in both Raman and infrared spectra; and 2A2, seen in neither.", "Only a few kinds of bond are examined in naming a mode's motion, so it may also stretch others.", "The lines are at their harmonic, transverse frequencies. Stability away from Γ wasn't calculated. Intensities are areas, averaged over directions and for a mole of the formula as it's written. A relative one has the largest as 100, and is null where symmetry forbids the line. Brackets give the direction of the field that is absorbed. Only the main shares of the kinetic energy are given.", "The values leave out spin–orbit coupling.", "The remaining notes are on the crystal's structure and ground state.", "The gap in r²SCAN is typically 20 to 30% too narrow, by our tests."], "structure": {"cell": {"a": 4.701, "c": 9.727}, "sites": [["Zn", "4a", 0, 0, 0], ["Hf", "4b", 0, 0, 0.5], ["N", "8d", 0.2535, 0.25, 0.125]], "relaxed_in": "r²SCAN", "starting_structure": "a calculated one from the Alexandria database"}, "values": {"infrared_active_lines": 9, "strongest_line_cm-1": 579, "its_intensity_km_per_mol": 1527, "total_intensity_km_per_mol": 4018, "highest_polar_longitudinal_frequency_cm-1": 749, "lines": [{"frequency_cm-1": 137, "symmetry": "E (⊥ c)", "relative_intensity": 0, "raman_active": true, "kinetic_energy": "Hf 61%, Zn 33%"}, {"frequency_cm-1": 150, "symmetry": "B2 (∥ c)", "relative_intensity": 0, "raman_active": true, "kinetic_energy": "Zn 71%, Hf 26%"}, {"frequency_cm-1": 159, "symmetry": "B1", "relative_intensity": null, "raman_active": true, "kinetic_energy": "Zn 63%, Hf 35%"}, {"frequency_cm-1": 159, "symmetry": "E (⊥ c)", "relative_intensity": 1, "raman_active": true, "kinetic_energy": "Zn 67%, Hf 28%"}, {"frequency_cm-1": 201, "symmetry": "E (⊥ c)", "relative_intensity": 2, "raman_active": true, "kinetic_energy": "Zn 69%, Hf 29%"}, {"frequency_cm-1": 232, "symmetry": "B1", "relative_intensity": null, "raman_active": true, "kinetic_energy": "Hf 61%, Zn 37%"}, {"frequency_cm-1": 400, "symmetry": "E (⊥ c)", "relative_intensity": 30, "raman_active": true, "kinetic_energy": "N 93%", "motion": "stretches Zn–N"}, {"frequency_cm-1": 430, "symmetry": "B2 (∥ c)", "relative_intensity": 28, "raman_active": true, "kinetic_energy": "N 93%", "motion": "stretches Zn–N"}, {"frequency_cm-1": 505, "symmetry": "E (⊥ c)", "relative_intensity": 30, "raman_active": true, "kinetic_energy": "N 92%", "motion": "stretches Hf–N and Zn–N"}, {"frequency_cm-1": 512, "symmetry": "A2", "relative_intensity": null, "raman_active": false, "kinetic_energy": "N 100%", "motion": "stretches Zn–N"}, {"frequency_cm-1": 579, "symmetry": "E (⊥ c)", "relative_intensity": 100, "raman_active": true, "kinetic_energy": "N 92%", "motion": "stretches Hf–N"}, {"frequency_cm-1": 579, "symmetry": "B1", "relative_intensity": null, "raman_active": true, "kinetic_energy": "N 96%", "motion": "stretches Hf–N and Zn–N"}, {"frequency_cm-1": 608, "symmetry": "B2 (∥ c)", "relative_intensity": 72, "raman_active": true, "kinetic_energy": "N 94%", "motion": "stretches Hf–N"}, {"frequency_cm-1": 622, "symmetry": "A1", "relative_intensity": null, "raman_active": true, "kinetic_energy": "N 100%", "motion": "stretches Hf–N and Zn–N"}, {"frequency_cm-1": 753, "symmetry": "A2", "relative_intensity": null, "raman_active": false, "kinetic_energy": "N 100%", "motion": "stretches Hf–N"}]}, "ground_state": {"method": "r²SCAN", "program": "dft", "energy_above_hull_meV_per_atom": 86, "magnetic_order": "none"}, "notes_on_the_results": {"notes": ["The Born charges, as means over directions and each element's atoms, are 2.01 for Zn, 3.68 for Hf and −2.84 for N. A line's dipole needn't follow from the mean Born charges, since their principal values run from −3.82 to −2.00 for N.", "The remaining notes are on the crystal's structure and ground state.", "The crystal lies 86 meV per atom above another structure of this formula, one from the Materials Project in space group P3m1."]}, "run_times": {"this_property": ["r²SCAN DFPT Γ-point phonons, permittivity and Born charges with their ground state (8 atoms, 75 k-points, further k-points of its own for the field's response): 52 s on 4 vCPUs (Intel Xeon)."]}}